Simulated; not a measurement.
{"formula": "Mn2Rh3Pt3", "space_group": "Pmmm", "property": "magnetic ground state among collinear orders", "method": {"name": "r²SCAN", "program": "dft", "known_error": "On metals of V to Ni other than oxides and halides in our tests, it told rightly whether a magnet has a net moment or is an antiferromagnet in 82 of 96, made strong magnets' net moments 14% too large on average, and gave moments to 13 of 22 that have no magnetic order. Its competing phases and elements may have used any of our builds. Put on one zero, their energies agreed within 0.13 meV per atom in nine of ten, but about one magnetic run in fifty ended in another state."}, "notes": ["The moments are spins alone, and a site's is that within a sphere whose radius is about 0.4 of its atom's shortest bond.", "A label such as Rh1 counts that element's sites, in the structure's order.", "The values with spin–orbit coupling rest on a further run, with no atom moved and the spins started along c. All the others leave it out.", "Plain r²SCAN's moments in the antiferromagnetic metals that we tested were about right where the measured ones are large, but 1 to 2 μB too high where those are about 2 μB or less. Plain r²SCAN also gives moments, small or large, to many metals that have no magnetic order."], "caution": "Some of these results are doubtful; see the notes after them.", "values": {"magnetic_order": "antiferromagnetic", "kind_of_order_is_decided_in_this_method": true, "net_moment_μB_per_formula_unit": 0.0, "site_moments_μB": {"Mn": [3.94, -3.94], "Rh1": [0.19, -0.19], "Rh2": [0.13, -0.13]}, "with_spin_orbit": {"sizes_of_spin_moments_μB": {"Mn": 3.92}}, "without_it_on_the_same_k_points": {"sizes_of_spin_moments_μB": {"Mn": 3.93}}, "list_of_orders": [{"order": "the ground state's order (spins opposed in none of the Mn–Mn pairs at 3.83 Å, none at 3.85 Å and 2/3 at 3.87 Å)", "energy_meV_per_magnetic_atom": -83}, {"order": "spins opposed in none of the Mn–Mn pairs at 3.83 Å, all at 3.85 Å and 1/3 at 3.87 Å", "energy_meV_per_magnetic_atom": -78}, {"order": "spins opposed in all of the Mn–Mn pairs at 3.83 Å, all at 3.85 Å and 1/3 at 3.87 Å", "energy_meV_per_magnetic_atom": -69}, {"order": "spins opposed in all of the Mn–Mn pairs at 3.83 Å, none at 3.85 Å and 2/3 at 3.87 Å", "energy_meV_per_magnetic_atom": -67}, {"order": "parallel spins", "energy_meV_per_magnetic_atom": 0}]}, "structure": {"cell": {"a": 3.851, "b": 3.881, "c": 7.679}, "sites": [["Mn", "2q", 0, 0, 0.2479], ["Rh", "1b", 0.5, 0, 0], ["Rh", "1d", 0.5, 0, 0.5], ["Rh", "1e", 0, 0.5, 0], ["Pt", "1g", 0, 0.5, 0.5], ["Pt", "2t", 0.5, 0.5, 0.2467]], "relaxed_in": "r²SCAN", "starting_structure": "a calculated one from the Alexandria database"}, "ground_state": {"method": "r²SCAN", "program": "dft", "energy_above_hull_meV_per_atom": 21}, "notes_on_the_results": {"notes": ["By their coarse meshes of k-points, the list's energies can be several meV off.", "Spins are parallel out to 3.85 Å, and opposed in 2/3 of the Mn–Mn pairs at 3.88 Å and in none at 5.41 Å. The spins form alternating (010) layers, 3.9 Å apart.", "This is the lowest state found from 16 collinear starts. The list's distances and energies, per Mn, are from rougher runs with fewer k-points, on the structure relaxed from parallel spins. With the two compared states relaxed and with the full k-points, this state lies 90 meV per Mn below parallel spins. The list leaves out further states, from −64 up."]}}